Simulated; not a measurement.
{"formula": "Li3Cr2TiO6", "space_group": "P-1", "property": "orbital make-up of the electronic states", "method": {"name": "r²SCAN+U (U = 1 eV on Cr and 1.4 eV on Ti), with Löwdin's projections of the states", "program": "our DFT code", "known_error": "In our tests on eleven compounds of Cr to Ni, VASP's U, which acts on other orbitals than our DFT code's, gave the d states 1 to 9 points more of the valence edge, in one made the lowest empty state another band's, and moved the d states' centre up by up to 0.4 eV and the anion's p down by up to 0.6 in the five where those were compared, while another choice of orbitals often changes a share by 10 to 60% of itself."}, "notes": ["Our DFT code projects the states on free atoms' orbitals, made orthogonal by Löwdin's method, and our own script averages over energy, so counts and shares are approximate.", "A shell's centre is the mean energy of the middle 80% of its filled states, over all its element's atoms, and its marks are the means around their 10% and 90% points. Its count includes its share of the bonds, so a formally empty shell has one too.", "What a shell has below the lowest energy that is counted, as in the 2s bands of N, O and F, is left out, so its count can be short.", "Energies are from the valence-band top, and states are counted down to −12 eV. A shell may have gaps between its marks, so its centre is a mean and needn't be a level. Weight in a distant band can pull a mark far out, and the centre too.", "The U lowers the filled states of the shell that it acts on and raises the empty ones, so these figures depend on its size.", "The shares of the highest filled and the lowest empty state are means over any states that are degenerate with them. Those within 0.3 eV can differ, since a flatter band nearby can outweigh that state.", "The rest of the states lies in shells that aren't named, such as most elements' outer s, or in no orbital, as between the atoms. Most metals' empty p shells aren't projected on, so their neighbours' counts and shares take in part of that weight.", "The remaining notes are on the crystal's structure and ground state.", "The crystal's structure is within 0.1 Å of space group C2/m.", "In our tests on oxides, the gap in r²SCAN with a U missed measured ones by 0.5 eV on average, and was about as often too wide as too narrow.", "r²SCAN+U can choose the wrong magnetic order, or give one to a crystal that really has none.", "With a U, an order of the d orbitals can distort a crystal far more than it really does."], "caution": "The crystal's structure or ground state is in some doubt; see the notes after the results.", "structure": {"cell": {"a": 2.929, "b": 5.874, "c": 6.603, "alpha": 103.36, "beta": 102.76, "gamma": 90.59}, "sites": [["Li", "1a", 0, 0, 0], ["Li", "2i", 0.3317, 0.6654, 0.6569], ["Cr", "2i", 0.3279, 0.1665, 0.6649], ["Ti", "1c", 0, 0.5, 0], ["O", "2i", 0.1636, 0.599, 0.3316], ["O", "2i", 0.1796, 0.0692, 0.3462], ["O", "2i", 0.4891, 0.743, 0.0119]], "relaxed_in": "r²SCAN+U (U = 1 eV on Cr and 1.4 eV on Ti)", "starting_structure": "a calculated one from the Materials Project"}, "values": {"filled_shells": {"Cr 3d": {"electrons_per_atom": 4.1, "centre_eV": -3.93, "lower_mark_eV": -6.9, "upper_mark_eV": -2.0}, "Ti 3d": {"electrons_per_atom": 2.2, "centre_eV": -3.67, "lower_mark_eV": -6.8, "upper_mark_eV": -0.1}, "O 2p": {"electrons_per_atom": 5.1, "centre_eV": -5.15, "lower_mark_eV": -6.9, "upper_mark_eV": -3.2}}, "shares_within_0.3_eV_of_the_valence_band_top_percent": {"Ti 3d": 77, "O 2p": 16, "Cr 3d": 5, "the rest": 2}, "shares_within_0.3_eV_of_the_conduction_band_bottom_percent": {"Ti 3d": 79, "O 2p": 11, "Cr 3d": 8, "the rest": 3}, "shares_of_the_highest_filled_state_percent": {"Ti 3d": 77, "O 2p": 19, "Cr 3d": 3, "the rest": 2}, "shares_of_the_lowest_empty_state_percent": {"Ti 3d": 80, "O 2p": 9, "Cr 3d": 8, "the rest": 3}}, "ground_state": {"method": "r²SCAN+U", "program": "our DFT code", "energy_above_hull_meV_per_atom": 27, "magnetic_order": "antiferromagnetic"}, "notes_on_the_results": {"notes": ["The remaining notes are on the crystal's structure and ground state.", "The crystal's relaxation began in space group C2/m with 12 atoms in the primitive cell, and didn't keep that symmetry.", "The lowest calculated mixture of competing phases rests on the fitted energy of Cr, with which that metal's compounds are usually off by 0.1 eV for each of its atoms, and seldom by over 0.3. Alloys and other metal-rich compounds of Cr are left out in r²SCAN+U, and one of them might lower the mixture.", "The electrons with a U may settle in several states, and this is the lowest that a search found in this cell."]}, "run_times": {"this_property": ["Our DFT code, r²SCAN+U single point with density of states (24 atoms, 100 k-points, 990-point k-mesh for the density of states, spin-polarised): 11 min on 16 vCPUs (Intel Xeon)."]}}